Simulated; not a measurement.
{"material": "amorphous SiO₂/largely crystalline HfO₂ with an oxide layer of 50% B and 50% Ca, at 10.9×10¹⁴ cations/cm²", "family": "thinner and thicker dipole layers between amorphous silica and largely crystalline hafnia", "design": {"dopant": "B", "codopant": "Ca", "share": 50, "cations": 12}, "added_cations_1e14_per_cm2": {"B": 5.44, "Ca": 5.44}, "method": "Learned potentials made this structure. NEP89 quenched the two films, and PET-MAD relaxed them, and then, with every mass set to 25 u, melted the middle of the stack at 5000 K, held it at 3200 K for 4.5 ps, cooled it to 1400 K in 9 ps and then to 100 K, and relaxed it. r²SCAN at 500 eV (PAW, Γ point, dipole correction) then relaxed it for up to 12 steps, towards 0.12 eV/Å. Atoms tagged 0 stayed where the potentials put them, and those tagged 2 moved as one body. The undoped stacks' and crystalline oxides' values were calculated beforehand in the DFT code, with the same PAW files. A threshold shift is the vacuum step of a blank, which is the same stack with a layer of HfO₂, less this stack's. The blank's layer has as many cations as this one. What HSE06 adds to the blank is taken from a blank with eight. No cell was tested for whether bonds still join the silica to the hafnia.", "check_against_measurements": "At this dose the method failed its check. With La, Al and Y, mean shifts from the blank were 0.37 V off, where predicting no shift gives 0.29, though the three came out in the measured order. From the stack with no layer, which wasn't the check's zero, they were 0.20 V off. The measured values were interpolated or scaled from other doses, and the other elements and quantities are unchecked at this one. No measured shift was compared for B. No measured shift was compared for Ca.", "limits": "There is no silicon channel, gate metal or fixed charge, and the layer was put at the interface by hand. The potentials have no explicit long-range electrostatics. PET-MAD's energies favour large dipoles more than r²SCAN's do, so it probably exaggerates differences between layers. The slab's free faces can set its gap. The melt's height is fixed by an assumed volume for each oxide, which the added thickness mostly repeats.", "note": "This is one small glass. Its step scatters from glass to glass by 0.6 to 1.2 V, depending on the layer, so only the mean of many is a prediction. A state's shares are as the DFT code divides it among the atoms, and another division would give other shares.", "zero_of_the_shifts": "The blank only adds HfO₂ to HfO₂, which should shift nothing, yet its vacuum step lies 0.41 ± 0.05 V from that of the stack with no layer, for an unknown cause. So the zero of these shifts is unsure by about that much, and those from the blank were mostly more negative than the measured ones.", "threshold_shift_of_all_cells_V": {"mean": -0.853, "standard_error": 0.074, "cells": 128, "mean_from_the_stack_with_no_layer": -0.443}, "r2SCAN": {"vacuum_step_hafnia_less_silica_eV": -0.44, "slab_gap_eV": 4.233, "highest_filled_state_shares": {"O": 0.94, "Si": 0.0, "Hf": 0.01, "Ca": 0.01, "B": 0.03}, "lowest_empty_state_shares": {"O": 0.4, "Si": 0.0, "Hf": 0.6, "Ca": 0.0, "B": 0.0}, "threshold_shift_V": -1.085, "largest_force_left_eV_per_angstrom": 0.112, "dopants": {"B": {"effective_coordination_number": 2.92, "oxygen_bond_angstrom": 1.371, "share_of_its_oxygens_on_Si": 0.12, "share_of_its_oxygens_on_Hf": 0.71}, "Ca": {"effective_coordination_number": 5.0, "oxygen_bond_angstrom": 2.338, "share_of_its_oxygens_on_Si": 0.32, "share_of_its_oxygens_on_Hf": 0.64}}, "Si_O_Si_bridges": 43, "oxygens_on_one_Si": 10, "O_O_bonds": 0}, "structure_from_the_learned_potentials": {"cell_angstrom": [10.5, 10.5, 30.0], "elements": "O O Si Si O O O O O Si O O O Si Si Si O O Si O Si O O Si O Si O Si O O O O O O O Si Si O Si O Si Si Si O O O Si Si O Si O O O O Si O O Si O O O O O O Si O O O O O Si O Hf O O O O Hf Hf Hf O O O O O Hf O Hf O Hf O O O O Hf Hf O O Hf O O O Hf Hf Hf O O O O Hf O O Hf O O Hf Hf O O O O O O O O Hf O Hf O O O O Hf O O O Hf Hf O Hf O O Hf O Ca B Ca O O B O Ca O O O Ca B B O B Ca O O O O O O O O Ca B", "tags": "010111000101001111101011001110110110000000100001010000011011101101010011221212221111212121112222121211121222112221121122122111121112122122211212111111111111111111111111111", "positions_angstrom": [[4.548, 9.423, 6.476], [9.828, 3.534, 9.515], [1.286, 8.733, 9.085], [0.539, 2.542, 9.977], [5.664, 1.382, 13.097], [3.702, 0.236, 10.393], [8.358, 1.677, 8.646], [8.595, 7.397, 7.94], [8.01, 4.345, 7.751], [4.122, 6.618, 10.456], [7.079, 8.586, 5.986], [9.6, 10.177, 12.52], [4.397, 6.359, 8.863], [4.321, 5.8, 7.366], [5.931, 0.708, 14.647], [3.012, 9.516, 11.23], [9.148, 8.867, 10.171], [5.766, 6.448, 13.909], [9.259, 6.07, 11.774], [0.946, 1.65, 8.628], [9.373, 7.469, 9.341], [2.76, 8.645, 8.398], [5.961, 1.291, 9.897], [4.885, 2.771, 12.71], [8.089, 6.135, 5.76], [7.242, 4.876, 6.407], [7.476, 8.609, 12.193], [4.347, 1.639, 9.943], [0.814, 9.376, 15.72], [6.336, 0.711, 5.504], [4.008, 8.219, 10.879], [2.666, 5.979, 10.82], [6.229, 2.314, 7.544], [6.33, 9.705, 14.358], [0.113, 5.179, 11.761], [0.662, 1.818, 7.017], [0.393, 9.435, 6.41], [3.767, 2.085, 8.478], [6.037, 2.273, 5.946], [2.039, 2.406, 6.442], [8.977, 3.139, 8.215], [6.831, 1.205, 8.544], [10.328, 1.116, 12.785], [0.237, 0.528, 6.111], [6.647, 10.227, 7.923], [4.456, 2.57, 5.805], [3.451, 2.866, 7.061], [8.989, 8.868, 11.81], [1.895, 8.942, 5.968], [1.673, 4.836, 11.429], [9.952, 2.892, 6.932], [6.951, 3.549, 5.434], [3.434, 4.455, 7.343], [9.718, 8.455, 5.817], [8.378, 7.651, 6.352], [4.253, 2.662, 11.2], [1.721, 3.569, 10.402], [3.227, 8.516, 6.824], [1.213, 0.918, 13.579], [9.746, 7.512, 12.402], [3.751, 2.976, 13.87], [3.613, 6.975, 6.496], [0.116, 1.686, 11.269], [7.892, 5.621, 12.54], [6.135, 9.835, 6.426], [8.796, 6.26, 10.228], [0.512, 7.299, 9.262], [5.399, 6.061, 11.288], [0.296, 9.447, 8.023], [5.799, 5.492, 6.8], [6.23, 5.585, 12.639], [1.54, 9.329, 10.574], [1.49, 0.07, 23.036], [5.325, 8.824, 22.557], [5.977, 5.244, 18.791], [0.122, 0.074, 24.509], [1.225, 7.078, 20.897], [9.327, 1.82, 24.136], [1.489, 7.07, 23.035], [9.327, 8.818, 24.139], [8.697, 5.071, 19.736], [6.492, 6.977, 20.854], [2.559, 4.599, 15.182], [8.021, 6.054, 17.147], [5.37, 7.073, 24.515], [7.618, 6.866, 19.022], [8.182, 0.07, 24.564], [4.904, 5.266, 20.606], [2.602, 1.82, 22.752], [0.088, 5.406, 20.347], [6.484, 3.599, 20.924], [3.927, 3.61, 20.537], [0.122, 7.073, 24.509], [8.182, 3.57, 24.563], [4.074, 8.818, 24.14], [6.738, 7.07, 23.041], [1.226, 5.565, 18.742], [0.075, 5.326, 22.552], [2.672, 0.029, 19.2], [7.85, 1.82, 22.753], [9.166, 4.589, 15.529], [1.292, 8.897, 18.885], [7.506, 3.514, 19.144], [1.49, 3.57, 23.035], [5.237, 8.835, 20.337], [8.181, 7.069, 24.566], [5.37, 0.072, 24.514], [7.851, 5.321, 22.752], [3.842, 8.934, 18.747], [4.968, 1.828, 20.391], [7.852, 8.819, 22.753], [5.37, 3.572, 24.515], [4.074, 5.319, 24.141], [9.06, 8.589, 15.942], [0.786, 3.568, 20.837], [4.075, 1.819, 24.142], [8.958, 2.298, 15.648], [6.431, 0.037, 20.841], [0.075, 8.824, 22.552], [5.324, 5.325, 22.558], [3.866, 6.964, 20.393], [0.122, 3.571, 24.507], [2.929, 3.571, 24.563], [6.657, 8.604, 18.826], [2.077, 1.146, 16.475], [0.018, 1.693, 20.368], [1.007, 1.365, 18.567], [6.739, 0.069, 23.041], [3.736, 1.611, 18.75], [9.374, 10.434, 20.344], [1.663, 7.228, 16.721], [2.93, 0.07, 24.564], [2.496, 7.209, 18.83], [0.075, 1.825, 22.55], [2.603, 8.82, 22.749], [1.367, 0.132, 20.89], [9.326, 5.32, 24.137], [6.738, 3.57, 23.041], [5.323, 1.825, 22.557], [2.548, 0.077, 14.766], [3.959, 0.018, 20.745], [2.929, 7.07, 24.562], [0.05, 8.877, 20.457], [2.602, 5.32, 22.751], [7.709, 0.17, 18.925], [1.738, 8.331, 15.957], [7.595, 7.856, 14.494], [5.906, 3.997, 12.775], [9.388, 2.056, 13.723], [2.827, 4.016, 14.013], [5.16, 4.571, 16.611], [0.766, 5.023, 16.485], [9.328, 7.498, 19.754], [6.914, 1.664, 15.509], [2.917, 8.618, 15.298], [3.976, 6.393, 15.435], [5.046, 5.334, 17.675], [8.319, 4.845, 16.573], [6.238, 1.973, 18.771], [1.079, 1.737, 17.206], [4.751, 2.371, 16.886], [2.3, 4.499, 12.853], [0.256, 2.719, 16.702], [4.044, 6.262, 17.785], [9.511, 0.43, 16.233], [7.872, 3.631, 17.125], [3.242, 9.804, 12.782], [8.93, 2.243, 19.371], [4.428, 0.739, 15.301], [5.656, 9.667, 12.193], [9.875, 9.609, 15.981]]}, "structure_after_r2SCAN": {"cell_angstrom": [10.5, 10.5, 30.0], "elements": "O O Si Si O O O O O Si O O O Si Si Si O O Si O Si O O Si O Si O Si O O O O O O O Si Si O Si O Si Si Si O O O Si Si O Si O O O O Si O O Si O O O O O O Si O O O O O Si O Hf O O O O Hf Hf Hf O O O O O Hf O Hf O Hf O O O O Hf Hf O O Hf O O O Hf Hf Hf O O O O Hf O O Hf O O Hf Hf O O O O O O O O Hf O Hf O O O O Hf O O O Hf Hf O Hf O O Hf O Ca B Ca O O B O Ca O O O Ca B B O B Ca O O O O O O O O Ca B", "tags": "010111000101001111101011001110110110000000100001010000011011101101010011221212221111212121112222121211121222112221121122122111121112122122211212111111111111111111111111111", "positions_angstrom": [[4.548, 9.423, 6.476], [9.854, 3.544, 9.495], [1.286, 8.733, 9.085], [0.491, 2.479, 9.975], [5.641, 1.168, 13.081], [3.77, 0.093, 10.193], [8.358, 1.677, 8.646], [8.595, 7.397, 7.94], [8.01, 4.345, 7.751], [4.082, 6.503, 10.447], [7.079, 8.586, 5.986], [9.597, 10.006, 12.541], [4.397, 6.359, 8.863], [4.321, 5.8, 7.366], [5.831, 0.491, 14.656], [3.048, 9.478, 11.122], [9.07, 8.747, 10.224], [5.709, 6.361, 13.777], [9.261, 5.902, 11.75], [0.946, 1.65, 8.628], [9.372, 7.4, 9.35], [2.76, 8.645, 8.398], [5.984, 1.314, 9.893], [4.879, 2.563, 12.686], [8.089, 6.135, 5.76], [7.242, 4.876, 6.407], [7.501, 8.384, 12.331], [4.36, 1.56, 9.904], [0.717, 9.266, 15.412], [6.336, 0.711, 5.504], [3.963, 8.092, 10.904], [2.619, 5.859, 10.757], [6.229, 2.314, 7.544], [6.187, 9.46, 14.446], [0.124, 5.006, 11.836], [0.662, 1.818, 7.017], [0.393, 9.435, 6.41], [3.767, 2.085, 8.478], [6.037, 2.273, 5.946], [2.039, 2.406, 6.442], [8.977, 3.139, 8.215], [6.831, 1.205, 8.544], [10.231, 1.004, 12.644], [0.237, 0.528, 6.111], [6.647, 10.227, 7.923], [4.456, 2.57, 5.805], [3.451, 2.866, 7.061], [8.978, 8.69, 11.869], [1.895, 8.942, 5.968], [1.69, 4.725, 11.471], [9.952, 2.892, 6.932], [6.951, 3.549, 5.434], [3.434, 4.455, 7.343], [9.718, 8.455, 5.817], [8.378, 7.651, 6.352], [4.203, 2.505, 11.202], [1.705, 3.395, 10.54], [3.227, 8.516, 6.824], [1.167, 0.92, 13.352], [9.786, 7.332, 12.371], [3.664, 2.711, 13.782], [3.613, 6.975, 6.496], [-0.07, 1.502, 11.1], [7.853, 5.427, 12.417], [6.135, 9.835, 6.426], [8.874, 6.12, 10.184], [0.512, 7.299, 9.262], [5.355, 5.877, 11.225], [0.296, 9.447, 8.023], [5.799, 5.492, 6.8], [6.201, 5.422, 12.579], [1.538, 9.328, 10.565], [1.179, -0.147, 22.533], [5.014, 8.607, 22.054], [5.774, 5.058, 18.324], [-0.19, -0.144, 24.006], [0.957, 6.869, 20.397], [9.016, 1.602, 23.634], [1.178, 6.853, 22.532], [9.016, 8.601, 23.636], [8.402, 4.84, 19.199], [6.214, 6.774, 20.368], [2.436, 4.166, 15.192], [7.698, 6.036, 16.589], [5.059, 6.856, 24.012], [7.341, 6.673, 18.583], [7.871, -0.148, 24.062], [4.625, 5.079, 20.102], [2.291, 1.603, 22.25], [-0.243, 5.199, 19.865], [6.197, 3.388, 20.428], [3.644, 3.44, 20.022], [-0.189, 6.855, 24.007], [7.87, 3.353, 24.06], [3.763, 8.601, 23.637], [6.427, 6.853, 22.538], [0.917, 5.384, 18.285], [-0.237, 5.108, 22.049], [2.366, -0.197, 18.762], [7.539, 1.603, 22.25], [8.984, 4.582, 15.096], [0.991, 8.671, 18.418], [7.184, 3.285, 18.631], [1.178, 3.353, 22.533], [4.95, 8.64, 19.851], [7.87, 6.852, 24.063], [5.059, -0.146, 24.011], [7.54, 5.104, 22.249], [3.543, 8.706, 18.267], [4.674, 1.626, 19.903], [7.541, 8.602, 22.25], [5.059, 3.354, 24.012], [3.763, 5.102, 23.638], [8.976, 8.6, 16.063], [0.437, 3.348, 20.323], [3.764, 1.601, 23.639], [8.8, 2.228, 15.374], [6.132, -0.161, 20.313], [-0.236, 8.607, 22.05], [5.013, 5.107, 22.055], [3.592, 6.802, 20.005], [-0.19, 3.354, 24.005], [2.618, 3.354, 24.06], [6.359, 8.381, 18.325], [1.881, 1.157, 16.104], [-0.335, 1.476, 19.872], [0.706, 1.131, 18.131], [6.428, -0.148, 22.539], [3.368, 1.426, 18.352], [9.041, 10.202, 19.772], [1.506, 7.031, 16.251], [2.619, -0.148, 24.061], [2.202, 6.997, 18.482], [-0.237, 1.608, 22.048], [2.292, 8.603, 22.246], [1.03, -0.083, 20.408], [9.015, 5.102, 23.635], [6.427, 3.353, 22.538], [5.012, 1.608, 22.054], [2.452, -0.02, 14.522], [3.653, -0.212, 20.282], [2.618, 6.852, 24.06], [-0.275, 8.677, 19.968], [2.291, 5.103, 22.248], [7.386, -0.032, 18.29], [1.61, 8.181, 15.572], [7.515, 7.64, 14.7], [5.848, 3.836, 12.787], [9.244, 1.988, 13.464], [2.781, 3.77, 13.974], [5.017, 4.497, 16.111], [0.519, 4.935, 16.116], [9.048, 7.219, 19.366], [6.912, 1.381, 15.432], [2.789, 8.47, 14.922], [3.754, 6.241, 15.114], [4.838, 5.144, 17.24], [8.078, 4.81, 16.09], [5.882, 1.805, 18.26], [0.816, 1.64, 16.837], [3.958, 2.458, 16.469], [2.458, 4.542, 12.878], [0.051, 2.704, 16.421], [3.733, 5.92, 17.475], [9.545, 0.413, 15.901], [7.669, 3.611, 16.663], [3.279, 9.854, 12.648], [8.62, 2.009, 18.789], [4.309, 0.573, 15.24], [5.613, 9.288, 12.326], [9.827, 9.573, 15.825]]}, "run_times": ["melt and quench of 2 cells with the learned potential PET-MAD, 64 runs (171 atoms): 2,069 to 6,524 s each on 4 vCPUs (AMD EPYC, Intel Xeon).", "r²SCAN relaxation, 128 runs (171 atoms): 123 to 849 s each on 16 vCPUs (AMD EPYC, Intel Xeon).", "HSE06 single point, 4 runs (171 atoms): 473 to 707 s each on 16 vCPUs (AMD EPYC)."]}